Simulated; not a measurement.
{"formula": "CuMgCoO4", "space_group": "Imma", "property": "a calculation that gave no result", "of": {"calculation": "the dielectric response"}, "method": {"name": "the dielectric response, for the crystal as relaxed in r²SCAN+U (U = 2.3 eV on Co)", "program": "dft"}, "notes": ["Perturbation theory here doesn't take r²SCAN+U with spin. So this calculation moves atoms for the vibrations and the Born charges, and takes the electronic permittivity from HSE06, or failing that from PBEsol. It also repeats the whole in PBEsol, for comparison.", "The remaining notes are on the crystal's structure and ground state.", "r²SCAN binds monovalent Cu in oxides too weakly against divalent Cu and the metal, by about 0.1 eV for each Cu atom in our test against measurement. So it makes Cu₂O unstable against CuO and Cu, though the real one is stable.", "r²SCAN+U can choose the wrong magnetic order, or give one to a crystal that really has none."], "caution": "The crystal's structure or ground state is in some doubt; see the notes after the results.", "structure": {"cell": {"a": 5.76, "b": 5.805, "c": 8.208}, "sites": [["Cu", "4a", 0, 0, 0], ["Mg", "4e", 0, 0.25, 0.6238], ["Co", "4c", 0.25, 0.25, 0.25], ["O", "8h", 0, 0.0302, 0.2419], ["O", "8i", 0.2303, 0.25, 0.0181]], "relaxed_in": "r²SCAN+U (U = 2.3 eV on Co)", "starting_structure": "a calculated one from the Alexandria database"}, "ground_state": {"method": "r²SCAN+U", "program": "dft", "energy_above_hull_meV_per_atom": 8, "magnetic_order": "antiferromagnetic"}, "notes_on_the_results": {"notes": ["The electrons, or their response, did not reach self-consistency.", "The remaining notes are on the crystal's structure and ground state.", "The crystal has moments on Cu, which has no U, and in our tests on such compounds the gap in r²SCAN+U was typically a third of HSE06's."]}, "run_times": {"this_calculation": ["r²SCAN+U finite-difference Γ-point phonons with their ground state, with its SCF unconverged, 2 runs (28 atoms, 90 k-points, spin-polarised): 17 to 39 min each on 16 vCPUs (AMD EPYC)."]}}